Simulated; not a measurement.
{"formula": "K4Pa3UO12", "space_group": "Im-3m", "property": "orbital make-up of the electronic states", "method": {"name": "r²SCAN, with Löwdin's projections of the states", "program": "our DFT code", "known_error": "In our tests on 61 crystals, our DFT code and VASP agreed within 0.05 eV on a centre and 1 point on a share nine times in ten, but another choice of orbitals often changes a share by 10 to 60% of itself, and typically moves a centre by 0.1 eV, or by 0.3 for an early metal's d and 0.7 for a metal's p."}, "notes": ["Our DFT code projects the states on free atoms' orbitals, made orthogonal by Löwdin's method, and our own script averages over energy, so counts and shares are approximate.", "A shell's centre is the mean energy of the middle 80% of its filled states, over all its element's atoms, and its marks are the means around their 10% and 90% points. Its count includes its share of the bonds, so a formally empty shell has one too.", "What a shell has below the lowest energy that is counted, as in the 2s bands of N, O and F, is left out, so its count can be short.", "Energies are from the valence-band top, and states are counted down to −12 eV, or −17 for K 3p. A shell may have gaps between its marks, so its centre is a mean and needn't be a level. Weight in a distant band can pull a mark far out, and the centre too.", "In reality the 5f states of Pa and U are much changed by spin–orbit coupling and by correlation, which are left out, so their figures are only a rough guide.", "The shares of the highest filled and the lowest empty state are means over any states that are degenerate with them. Those within 0.3 eV can differ, since a flatter band nearby can outweigh that state.", "The rest of the states lies in shells that aren't named, such as most elements' outer s, or in no orbital, as between the atoms. Most metals' empty p shells aren't projected on, so their neighbours' counts and shares take in part of that weight.", "The d shells of Pa and U are wide enough to take in part of the neighbours' states, so their weight in the filled states can be too high.", "The remaining notes are on the crystal's structure and ground state.", "Few compounds of Pa have been made, so a missing competing phase is likelier than usual.", "A partly filled 5f shell has several states in r²SCAN, and a calculation can end in one that is up to 0.1 eV per atom above the lowest, with another gap and another ranking of the magnetic orders.", "The ground state's moments on uranium are the spins alone, without the orbital moments that spin–orbit coupling brings. The real moments on uranium, and their order, may be quite different, or they may vanish.", "r²SCAN puts the filled 5f levels of uranium too high and the empty ones too low, so the real gap may be much wider than r²SCAN's, as it was by 1.5 to 2 eV in our tests of three dioxides.", "With spin–orbit coupling a gap in r²SCAN is usually too narrow, so it needn't be nearer the real one than the gap without.", "r²SCAN can choose the wrong magnetic order, or give one to a crystal that really has none."], "caution": "The crystal's structure or ground state is in some doubt; see the notes after the results.", "structure": {"cell": {"a": 8.687}, "sites": [["K", "8c", 0.25, 0.25, 0.25], ["Pa", "6b", 0, 0.5, 0.5], ["U", "2a", 0, 0, 0], ["O", "12d", 0.25, 0, 0.5], ["O", "12e", 0.2486, 0, 0]], "relaxed_in": "r²SCAN", "starting_structure": "a calculated one from the Alexandria database"}, "values": {"filled_shells": {"K 3p": {"electrons_per_atom": 6.0, "centre_eV": -13.82, "lower_mark_eV": -13.9, "upper_mark_eV": -13.8}, "Pa 6d": {"electrons_per_atom": 1.6, "centre_eV": -4.56, "lower_mark_eV": -5.5, "upper_mark_eV": -3.5}, "Pa 5f": {"electrons_per_atom": 1.5, "centre_eV": -3.39, "lower_mark_eV": -4.4, "upper_mark_eV": -2.3}, "U 6d": {"electrons_per_atom": 1.6, "centre_eV": -4.47, "lower_mark_eV": -5.4, "upper_mark_eV": -3.5}, "U 5f": {"electrons_per_atom": 2.6, "centre_eV": -2.02, "lower_mark_eV": -4.1, "upper_mark_eV": 0.0}, "O 2p": {"electrons_per_atom": 4.7, "centre_eV": -3.57, "lower_mark_eV": -5.0, "upper_mark_eV": -2.3}}, "shares_within_0.3_eV_of_the_valence_band_top_percent": {"U 5f": 100}, "shares_within_0.3_eV_of_the_conduction_band_bottom_percent": {"Pa 5f": 61, "U 5f": 35, "O 2p": 2, "Pa 6d": 1, "the rest": 1}, "shares_of_the_highest_filled_state_percent": {"U 5f": 100}, "shares_of_the_lowest_empty_state_percent": {"Pa 5f": 99, "U 5f": 1, "the rest": 1}, "other_spins_edge_below_the_valence_band_top_eV": 1.66, "other_spins_edge_above_the_conduction_band_bottom_eV": 0.02, "top_and_bottom_have_opposite_spins": true}, "ground_state": {"method": "r²SCAN", "program": "our DFT code", "energy_above_hull_meV_per_atom": 1, "magnetic_order": "ferromagnetic", "kind_of_order_is_decided_in_this_method": false}, "notes_on_the_results": {"notes": ["The highest energy at which K 3p holds most of the states is −13.73 eV, and the next band begins 7.75 eV above that.", "The remaining notes are on the crystal's structure and ground state.", "The magnetic order is undecided, since the lowest states are too close to rank with confidence. The spins lie 7.5 Å or more apart and hardly couple, so they would be paramagnetic at all but the lowest temperatures."]}, "run_times": {"this_property": ["Our DFT code, r²SCAN single point with density of states (20 atoms, 4×4×4 k-mesh, 9×9×9 k-mesh for the density of states, spin-polarised): 20 s on 16 vCPUs (AMD EPYC)."]}}